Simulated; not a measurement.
{"formula": "K2PaS3", "space_group": "C2/m", "property": "relaxed structure and formation energy", "method": {"name": "r²SCAN+rVV10", "program": "dft", "known_error": "On compounds of Pa to Cm in our tests, with or without rVV10, it missed over 50 measured formation enthalpies by 0.07 to 0.08 eV per atom and 147 volumes by 2.2% on average. Its competing phases and elements may have used any of our builds. Put on one zero, their energies agreed within 0.13 meV per atom in nine of ten, but about one magnetic run in fifty ended in another state."}, "notes": ["A learned potential took the relaxation's first steps, and DFT finished it. No distortion of lower symmetry was looked for, except any that an order of spins or orbitals brings, so the crystal may be unstable against one.", "The values with spin–orbit coupling rest on a further run, with no atom moved and the spins started along c. All the others leave it out. With Pa to Cm we haven't tested the coupling's effect on the formation energy against measurement, and it can differ much between functionals and between programs.", "The hull is built from a list of measured and predicted phases of these elements, in the same method. Most of those were relaxed by a learned potential and then loosely by DFT, which in a few left the potential's cell as it was.", "In our tests the cohesive energies of Th to Cm missed by up to 1 eV per atom.", "A label such as K1 counts that element's sites, in the structure's order.", "The formation energy is relative to bcc K, tetragonal Pa and orthorhombic S₈.", "Our list of phases has no other structure of this formula, so none was compared.", "Few compounds of Pa have been made, so a missing competing phase is likelier than usual.", "A partly filled 5f shell has several states in r²SCAN, and a calculation can end in one that is up to 0.1 eV per atom above the lowest, with another gap and another ranking of the magnetic orders.", "The moments on protactinium are the spins alone, without the orbital moment, which opposes the spin and is usually as large or larger. The real moments on protactinium, and their order, may be quite different, or they may vanish.", "Protactinium has no stable isotope, so this crystal is radioactive.", "With spin–orbit coupling a gap in r²SCAN+rVV10 is usually too narrow, so it needn't be nearer the real one than the gap without.", "r²SCAN+rVV10 can choose the wrong magnetic order, or give one to a crystal that really has none."], "values": {"formation_energy_eV_per_atom": -1.804, "energy_above_hull_meV_per_atom": 0, "cohesive_energy_eV_per_atom": 4.79, "band_gap_eV": 0.86, "gap_is_direct": true, "least_direct_gap_eV": 0.86, "density_g_per_cm3": 4.03, "volume_Å3_per_atom": 27.82, "magnetic_order": "antiferromagnetic", "kind_of_order_is_decided_in_this_method": true, "net_moment_μB_per_formula_unit": 0.0, "formation_energy_with_spin_orbit_eV_per_atom": -1.802, "band_gap_with_spin_orbit_eV": 0.67, "dimensions_of_bonding": 3, "is_polar": false, "nearest_neighbours_Å": {"Pa–S": 2.76, "K–S": 3.04}, "neighbours": {"K1": "6 S (2 at 3.04 and 4 at 3.31 Å) [KS₆ octahedron, angles 78 to 102°]", "K2": "6 S (2 at 3.09 and 4 at 3.11 Å) [KS₆ octahedron, angles 82 to 98°]", "K3": "6 S (2 at 3.09, 2 at 3.23 and 2 at 3.34 Å) [KS₆ octahedron, angles 77 to 105°]", "Pa": "6 S (2 at 2.76 and 4 at 2.77 Å) [PaS₆ octahedron, angles 80 to 96°]", "S1": "2 Pa at 2.77 Å and 4 K (1 at 3.04, 1 at 3.09 and 2 at 3.23 Å)", "S2": "2 Pa at 2.76 and 2.77 Å (99° apart) and 4 K at 3.09 to 3.34 Å"}, "shortest_distances_of_other_pairs_Å": {"K–K": 3.92}, "lowest_mixture_of_other_formulas": [{"formula": "K3PaS4", "space_group": "P2/c", "share_of_atoms": 0.8, "formation_energy_eV_per_atom": -1.751, "structure_is_by_analogy": true}, {"formula": "KPa2S3", "space_group": "P6_3/mmc", "share_of_atoms": 0.2, "formation_energy_eV_per_atom": -1.797, "structure_is_by_analogy": true}], "energy_above_that_mixture_meV_per_atom": -44}, "structure": {"cell": {"a": 7.303, "b": 12.626, "c": 7.645, "beta": 108.71}, "sites": [["K", "2a", 0, 0, 0], ["K", "2d", 0, 0.5, 0.5], ["K", "4g", 0, 0.3449, 0], ["Pa", "4h", 0, 0.1678, 0.5], ["S", "4i", 0.2012, 0, 0.7082], ["S", "8j", 0.2431, 0.1853, 0.2885]], "relaxed_in": "r²SCAN+rVV10", "before_relaxation": {"source": "a calculated one from the Alexandria database", "space_group": "C2/m", "cell": {"a": 7.321, "b": 12.671, "c": 7.783, "beta": 108.63}, "sites": [["K", "2a", 0, 0, 0], ["K", "2d", 0, 0.5, 0.5], ["K", "4g", 0, 0.3434, 0], ["Pa", "4h", 0, 0.1674, 0.5], ["S", "4i", 0.197, 0, 0.7059], ["S", "8j", 0.2424, 0.1871, 0.2931]]}}, "notes_on_the_results": {"notes": ["Through its 6 S, Pa shares edges with 3 Pa. That count leaves out K.", "The relaxed crystal is itself among the listed phases, one from Alexandria.", "The band gap is direct, at the zone-boundary point k = (0, 1, 0). The conduction bands are as low at the zone-boundary point k = (0.5, 0.5, −0.5), to within 0.01 eV. r²SCAN puts the filled 5f levels of protactinium too high and the empty ones too low, so the real gap may be much wider than r²SCAN's. Here k is in the reciprocal axes of the conventional cell."]}, "run_times": {"relaxation_and_ground_state": ["The learned potential PET-MAD, first guess at the structure, which DFT may not use (12 atoms): 13 s on 4 vCPUs (AMD EPYC).", "r²SCAN+rVV10 single point (12 atoms, 30 k-points, spin-polarised): 22 s on 4 vCPUs (Intel Xeon).", "r²SCAN+rVV10 single point, 16 runs: from 8 s (12 atoms, 192 k-points, spin-polarised, light settings) to 41 s (24 atoms, 90 k-points, spin-polarised, light settings) on 16 vCPUs, summing to 5.8 min.", "r²SCAN+rVV10 relaxation, 2 runs (12 atoms, spin-polarised, 5 steps): 23 s (63 k-points) and 33 s (135 k-points) on 16 vCPUs (Intel Xeon).", "r²SCAN+rVV10 single point with band energies, 3 runs (12 atoms, spin-polarised): from 6 s (32 k-points, bands at 11 k-points) to 46 s (5×5×5 k-mesh, bands at 28 k-points) on 16 vCPUs, summing to 98 s.", "r²SCAN+rVV10+SOC single point with band energies, 2 runs (12 atoms, 32 k-points): 36 s (bands at 11 k-points) and 39 s (with a search for the band edges over many further k-points) on 16 vCPUs (Intel Xeon).", "Together these used 2.6 vCPU-hours."]}}